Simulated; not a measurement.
{"formula": "Te", "space_group": "P3_121", "property": "a calculation that gave no result", "of": {"calculation": "a search for hops corrected by DFT", "settings": {"ion": "Te", "by": "interstitial", "charge": 0, "directions": 1}}, "method": {"name": "a search for hops corrected by DFT, for the crystal as relaxed in r²SCAN+rVV10", "program": "UPET 0.3.1, and the DFT code"}, "notes": ["The remaining notes are on the crystal's structure and ground state.", "The ground state's two gaps alone don't show whether spin–orbit coupling has inverted the bands.", "With spin–orbit coupling a gap in r²SCAN+rVV10 is usually too narrow, unless the bands are inverted, so it needn't be nearer the real one than the gap without."], "caution": "The crystal's structure or ground state is in some doubt; see the notes after the results.", "structure": {"cell": {"a": 4.466, "c": 5.949}, "sites": [["Te", "3a", 0.2649, 0, "1/3"]], "relaxed_in": "r²SCAN+rVV10", "starting_structure": "a measured one from the Crystallography Open Database"}, "ground_state": {"method": "r²SCAN+rVV10", "program": "dft", "energy_above_hull_meV_per_atom": 0, "magnetic_order": "none"}, "notes_on_the_results": {"notes": ["No barrier is given for interstitial Te in a neutral cell, since DFT didn't settle the saddle in 10 steps from the learned potential's structure. The search ran in the learned potential PET-MAD, in a supercell of 54 atoms that repeats every 13.4 Å, with the crystal's lattice held. The supercell is neutral, but its interstitial may pass charge to the crystal's bands, and a real one may be charged. As the potential relaxes it, without DFT, the interstitial can rest in several forms. Form A is spread out, with 3 Te atoms off their sites in place of 2, whose sites span 2.85 Å. Form B, which is 0.04 eV higher, is a pair of Te atoms 2.80 Å apart that share one Te site. Form C, which is 0.29 eV higher, is a pair of Te atoms 2.76 Å apart that share one Te site. Form D, which is 0.28 eV higher, is a pair of Te atoms 2.71 Å apart that share one Te site. In r²SCAN+rVV10, with the potential's correction for the cell's size, form A is the lowest, and form B is 0.02 eV higher. Energies are counted from the interstitial's lowest form, and the potential's values, with the same correction for the cell's size, are in brackets. Those, and the lengths of the hops, come from structures that the potential relaxed and DFT didn't. The interstitial's hops calculated in r²SCAN+rVV10 are one from form A to form B, in which 3 atoms move together, by 1.17, 1.15 and 0.88 Å, with its saddle at −0.05 eV (0.04); one from form B to form B, in which 2 atoms move together, by 1.12 and 1.12 Å, at 0.08 eV (0.05); one from form A to form A, of 1.70 Å, at 0.23 eV (0.08). DFT's steps broke off before they had settled the saddle at 0.08 eV and the saddle at 0.23 eV, so each of those energies is only the last step's, and is no result. The potential's own energies, on structures that it relaxed and DFT didn't, give 0.08 eV. DFT has no energy for the saddle that limits the path, and each figure that it has comes from a run that broke down, so it is no result. For such a defect a potential can be much farther from DFT than for a simple ion in a salt. In the supercell the potential has 0.08 eV for the saddle that limits its own easiest path, and on the same structures, with no atom moved, a second potential, PET-OMat, has 0.09 eV.", "The remaining notes are on the crystal's structure and ground state.", "Learned potentials relaxed some other structures of this formula and put them higher, and DFT didn't calculate them, so one may still be lower.", "In r²SCAN+rVV10, a gap as narrow as this crystal's is often half the real one, or less."]}, "run_times": {"this_calculation": ["The learned potential PET-MAD, relaxations and nudged elastic bands for an interstitial's hops (55 atoms, at least 15 paths, minima and saddles relaxed again with 325 atoms): 5.5 min on 16 vCPUs (Intel Xeon).", "The learned potential PET-MAD, finite-difference Hessian to precondition DFT's steps, 5 runs (55 atoms): 30 to 33 s each on 4 vCPUs (AMD EPYC), summing to 2.6 min.", "r²SCAN+rVV10 single point, 32 runs (55 atoms, 4 k-points, spin-polarised): 25 to 61 s each on 16 vCPUs, summing to 16 min.", "Together these used 5.9 vCPU-hours."]}}